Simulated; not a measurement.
{"formula": "YMnO3", "space_group": "P6_3cm", "property": "relaxed structure and ground state", "method": {"name": "revPBE", "program": "dft", "in_general": "The crystal is relaxed with density functional theory in a plane-wave PAW code, using revPBE, a GGA functional, with spin. DFT starts from a learned potential's guess (PET-MAD or PET-OMat) where that lies near the starting structure, and from the starting structure too where the guess goes far. A few collinear magnetic orders are tried wherever a moment survives, and the relaxation keeps the starting symmetry unless such an order lowers it. All this is at 0 K, for perfectly ordered crystals, without zero-point energy, spin–orbit coupling, a Hubbard U or long-range dispersion forces."}, "structure": {"cell": {"a": 6.199, "c": 11.556}, "sites": [["Y", "2a", 0, 0, 0], ["Y", "4b", "1/3", "2/3", 0.0456], ["Mn", "6c", 0.3341, 0, 0.2763], ["O", "2a", 0, 0, 0.2992], ["O", "4b", "1/3", "2/3", 0.2572], ["O", "6c", 0.3073, 0, 0.1131], ["O", "6c", 0.359, 0, 0.4391]], "relaxed_in": "revPBE", "starting_structure": "a measured one from the Crystallography Open Database", "before_relaxation": {"space_group": "P6_3cm", "cell": {"a": 6.139, "c": 11.407}, "sites": [["Y", "2a", 0, 0, 0], ["Y", "4b", "1/3", "2/3", 0.0408], ["Mn", "6c", 0.3352, 0, 0.2743], ["O", "2a", 0, 0, 0.2961], ["O", "4b", "1/3", "2/3", 0.2557], ["O", "6c", 0.3083, 0, 0.1116], ["O", "6c", 0.3587, 0, 0.4371]]}}, "values": {"volume_Å3_per_atom": 12.82, "density_g_per_cm3": 4.97, "formation_energy_eV_per_atom": -2.539, "band_gap_eV": 0.59, "least_direct_gap_eV": 0.59, "magnetic_order": "ferrimagnetic", "net_spin_moment_μB_per_formula_unit": 1.33, "largest_atomic_spin_moment_μB": 3.1}, "measured": ["Measured at 293 K: a = 6.139 Å and c = 11.407 Å (Acta Crystallographica C, 2001; COD 2011820). The relaxed volume is 3.3% larger. In the measured cell, the relaxed fractional coordinates put every atom within 0.03 Å of its measured place."], "notes_on_the_results": {"notes": ["Relaxed YMnO₃: space group P6_3cm, 30 atoms in the primitive cell, 12.82 Å³ per atom, 4.97 g/cm³", "Neighbours: Y1 and Y2 have 7 O at 2.29 to 2.45 Å. Mn has 5 O (2 at 1.89, 2 at 2.08 and 1 at 2.09 Å) [MnO₅ trigonal bipyramid]. O1 and O2 have 3 Mn at 2.08 to 2.09 Å and 1 Y at 2.32 to 2.45 Å. O3 and O4 have 1 Mn at 1.89 Å and 3 Y at 2.29 to 2.34 Å. The shortest Y–Mn distance is 3.31 Å, Mn–Mn 3.57 Å and Y–Y 3.58 Å.", "Formation energy: −2.539 eV per atom, from hcp Y (space group P6_3/mmc), α-Mn (space group I-43m, taken as ferrimagnetic, unlike the real metal) and O₂ molecules.", "Magnetism: undecided, since the lowest states are too close to rank with confidence. One has opposed spins and no net moment, and the results here are for another, which is ferrimagnetic, with a net moment of 1.33 μB per formula unit (μ₀M = 0.242 T). Spins are opposed in 2/3 of the Mn–Mn pairs at 3.58 Å. The moments within atomic spheres, whose radii are about 0.4 of each atom's shortest bond and so grow with it, are Mn 3.10 and −3.01 μB.", "This is the lowest state found from 13 collinear starts. On the structure relaxed from parallel spins, rougher runs with fewer k-points give the states these energies in meV per Mn, by the share of Mn–Mn pairs that are opposed: this order (2/3 at 3.60 Å and 4/9 at 6.13 Å), −39; 2/3 at 3.60 Å and 5/9 at 6.13 Å, −39; 2/3 at 3.60 Å and 2/3 at 6.13 Å, −36; 4/9 at 3.60 Å and 2/9 at 6.13 Å, −21; parallel, 0. With each relaxed and with the full k-points, this state lies 42 meV per Mn below parallel spins. The list leaves out further states, from −21 up. In the list, the state at 0 is a metal.", "Band gap (revPBE): 0.59 eV, direct, at Γ. Both edges belong to the majority spin. The valence bands are as high at a point near k = (0.2, 0, 0), to within 0.01 eV. Here k is in the reciprocal axes of the conventional cell."], "on_the_method": {"caveats": ["Its ground state is ferrimagnetic by opposed spins, unequal in size or number, on sites that are all alike in the starting structure."]}}, "run_times": {"this_calculation": ["revPBE single point, 5 runs (30 atoms, spin-polarised): from 22 s (32 k-points) to 48 s (100 k-points, light settings) on 4 vCPUs (AMD EPYC), summing to 3.1 min.", "revPBE single point, 16 runs (spin-polarised): from 15 s (30 atoms, 75 k-points, light settings) to 2.4 min (30 atoms, 144 k-points) on 16 vCPUs, summing to 14 min.", "revPBE relaxation, 4 runs (spin-polarised): from 27 s to 37 s (both of those: 30 atoms, 75 k-points, 5 steps) on 16 vCPUs (AMD EPYC), summing to 2.1 min.", "revPBE single point with band energies, 2 runs (30 atoms, 144 k-points, spin-polarised): 58 s (bands at 14 k-points) and 99 s (bands at 108 k-points) on 16 vCPUs (Intel Xeon).", "Together these used 5.1 vCPU-hours."]}}